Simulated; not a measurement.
{"property": "XPS core-level shifts at a defect", "host": "monoclinic ZrO₂", "formula": "ZrO2", "space_group": "P2_1/c", "defect": "Al on a site of Zr next to F on a site of O", "symbol": "Al_Zr–F_O(0)", "charge": 0, "series": ["Core-level shifts of Al in monoclinic ZrO₂", "Core-level shifts of F in monoclinic ZrO₂", "Core-level shifts of the host's atoms around a guest on a site of Zr next to F on a site of O in monoclinic ZrO₂"], "method": "Every value is calculated by DFT, and not measured, in the plane-wave PAW program VASP 6.6.1. The cell has 144 sites, on a lattice from r²SCAN in our DFT code, with one mean-value k-point, a cutoff of 410 eV and the PAW files Al_GW, F, O and Zr_sv. The start is the lowest state of this charge in an earlier search of many sites, shapes and spins, in r²SCAN and HSE06. Its relaxation is in the meta-GGA r²SCAN, as a closed shell. That state's bonds, charges and core levels are used to choose at most three atoms, within 5.5 Å of the defect. On that structure, r²SCAN, the screened hybrid HSE06 and the GGA PBEsol give each one's binding energy as the difference of two total energies (ΔSCF), without and with a whole core hole. Its electron leaves the cell, the valence electrons relax, and the atoms and the other core electrons are held. The hole has no spin, and there is no spin–orbit coupling. Such an energy holds a constant of the PAW file, so only its shift is given, from a reference in the same supercell. Our own code aligns each cell with the perfect one by its far atoms' core levels, and takes out the potential of a charged defect's images, as Kumagai and Oba's point charges (Phys. Rev. B 89, 195205) in the crystal's calculated static permittivity. Bader charges are from critic2, with the smooth valence density summed in the whole density's basins, so they can differ from all-electron ones. The warm-ups start from neutral atoms' density, which in a charged cell draws a harmless warning from VASP's mixer (BRMIX).", "definitions": "A positive shift is to a higher binding energy. It's that between two peaks of one sample, with one Fermi level, in the limit of few defects. A defect that moves the Fermi level also moves all the peaks together, which isn't counted. A charged defect's own potential is counted, with no screening by free carriers or by a nearby defect of the other sign. The initial-state part is from the Kohn–Sham core level in the ground state, and the screening part is the rest, which is negative where the electrons screen the hole better than at the reference. The final state is the one that an SCF with a closed shell reached, and there are no satellites, widths or intensities. Few atoms lie beside a dilute defect, so a shift doesn't show that its peak could be seen. A small v is a vacancy.", "lab_check": "This method missed its lab check, whose mark was a mean miss of 25%. On 36 shifts of a host's atom with one or two known bonds changed, r²SCAN's mean miss was 0.63 eV, or 56% of the measured shifts' mean size (59% in HSE06 and 52% in PBEsol). Of the 34 that were measured at 0.3 eV or more, it gave 33 the right sign and 1 almost no shift, but it gave the smaller shift of Si–H in silicon the wrong sign. All are lines of O, C, Si, Ge or As, so no metal's line was checked, and none was measured at a lone defect in a bulk crystal. They are of the same bond at a surface, at an interface or in a film, where its strain, screening and charge differ. Our shift was too large in 13 of the 14 where our defect was charged (mostly O–H), and too small in 15 of the 22 where it was neutral. On 6 shifts between two forms of a guest, mostly in heavily doped or implanted samples, r²SCAN's mean miss was 2.55 eV (89%), with every sign right. Most of that miss is from two shifts in SiO₂ between forms of opposite charge, which it made about 2.5 times too large.", "known_error": "In our tests in r²SCAN, a cell about twice as large moved 35 shifts at 16 charged defects by a mean 0.02 eV (1.5% of their mean size) and at most 0.08, and 12 shifts at 6 neutral ones by a mean 0.04 eV (6%) and at most 0.15, at a deep defect in silicon. A cutoff of 600 eV with harder PAW files for the light elements moved 20 shifts by a mean 0.01 eV (0.7%). Like atoms' core levels in the perfect cells differ by up to 0.04 eV, and mostly by under 0.01, so a shift of under 0.1 eV means little. Searching 61 defects again, with three times the random moves, found a lower state at 7 of their 183 stable charges (4%).", "notes": ["In our tests on a few gas molecules, the frozen core of this PAW file for Al put two Al 2p shifts a mean 0.15 eV (12%) off all-electron ΔSCF's in PySCF."], "lines": [{"line": "Al 2p", "atom": "Al1", "which": "the defect's own Al", "neighbours_in_r²SCAN": "5 O at 1.84 to 2.00 Å and 1 F at 2.36 Å", "Bader_charge_in_r²SCAN_e": 2.52, "against": "the line of Al_Zr(-1) in the same crystal", "shift_eV": {"r²SCAN": 0.27, "HSE06": 0.29, "PBEsol": 0.26}, "agreement_between_methods": "The three methods agree on the sign. They span 0.03 eV, or 11% of their mean size.", "parts_in_r²SCAN_eV": {"initial_state": 0.21, "screening": 0.06}, "alignment_and_images_included_in_r²SCAN_eV": 0.16, "reference_sites_in_r²SCAN": [{"neighbours": "6 O at 1.86 to 2.14 Å", "Bader_charge_e": 2.52}]}, {"line": "F 1s", "atom": "F2", "which": "the defect's own F", "neighbours_in_r²SCAN": "2 Zr at 2.20 to 2.27 Å, 1 Al at 2.36 Å and 5 O at 2.61 to 2.80 Å", "Bader_charge_in_r²SCAN_e": -0.82, "against": "the line of F_O(+1) in the same crystal", "shift_eV": {"r²SCAN": -1.01, "HSE06": -1.07, "PBEsol": -0.98}, "agreement_between_methods": "The three methods agree on the sign. They span 0.09 eV, or 9% of their mean size.", "parts_in_r²SCAN_eV": {"initial_state": -0.91, "screening": -0.1}, "alignment_and_images_included_in_r²SCAN_eV": -0.25, "reference_sites_in_r²SCAN": [{"neighbours": "3 Zr at 2.17 to 2.30 Å and 6 O at 2.50 to 2.80 Å", "Bader_charge_e": -0.8}]}, {"line": "Zr 3d", "atom": "Zr8", "which": "the Zr whose bonds the defect changes most, or one of several such, which is on or near a site of its own, 2.2 Å from the nearest part of the defect", "neighbours_in_r²SCAN": "6 O at 2.04 to 2.25 Å and 1 F at 2.20 Å", "Bader_charge_in_r²SCAN_e": 2.67, "against": "the line of Zr in the perfect crystal", "shift_eV": {"r²SCAN": 0.29, "HSE06": 0.31, "PBEsol": 0.27}, "agreement_between_methods": "The three methods agree on the sign. They span 0.04 eV, or 14% of their mean size.", "parts_in_r²SCAN_eV": {"initial_state": 0.26, "screening": 0.03}, "alignment_and_images_included_in_r²SCAN_eV": -0.09, "reference_sites_in_r²SCAN": [{"neighbours": "7 O at 2.05 to 2.27 Å", "Bader_charge_e": 2.66}]}], "structure_in_r²SCAN": {"shape": "One Al lies 0.47 Å from a 7-fold site of Zr, with 5 O at 1.84 to 2.00 Å and 1 F at 2.36 Å. One F lies on a 3-fold site of O, with 2 Zr at 2.20 to 2.27 Å, 1 Al at 2.36 Å and 5 O at 2.61 to 2.80 Å. Those two atoms are 2.36 Å apart. The site of O that holds F is of kind 2 of 2, which has 3 Zr at 2.05 to 2.16 Å in the perfect crystal.", "largest_force_eV_per_Å": 0.04, "triplet_above_the_closed_shell_at_this_structure_and_k_point_eV": 4.26, "nearest_and_most_shifted_atoms": {"columns": "atom, x, y and z (Å from the defect's middle), Bader charge (e), and initial-state shift (eV; Al 2p, F 1s, O 1s and Zr 3d) from its own site in the perfect crystal, or for one of the defect's own atoms from its reference", "rows": ["Al1 0.591 0.879 -0.521 +2.52 +0.21", "F2 -0.590 -0.879 0.521 -0.82 -0.91", "O3 -1.066 1.688 -0.498 -1.40 -0.25", "O4 1.617 2.138 -1.453 -1.44 -0.01", "O5 -0.182 -0.042 -2.016 -1.38 -0.16", "O6 1.240 1.848 1.064 -1.44 -0.25", "O7 2.025 -0.410 -1.031 -1.44 -0.30", "Zr8 -2.406 -2.085 0.237 +2.67 +0.26", "Zr9 0.172 -1.636 2.520 +2.66 -0.03", "O10 -1.571 -2.719 2.093 -1.31 +0.03", "O11 1.765 -0.680 1.648 -1.30 -0.53", "O12 -1.069 -0.141 3.174 -1.30 -0.01", "O13 -1.145 -3.509 -0.493 -1.30 +0.08", "O14 -3.006 -0.575 -1.145 -1.36 +0.07", "O15 1.200 -3.198 1.237 -1.35 -0.05", "O16 -3.436 -0.510 1.469 -1.36 +0.05", "O17 -3.924 -3.176 1.221 -1.35 +0.14", "O18 3.986 -3.516 -0.498 -1.31 -0.16"]}, "references": {"Al_Zr(-1)": "One Al lies on a 7-fold site of Zr, with 6 O at 1.86 to 2.14 Å.", "F_O(+1)": "One F lies on a 3-fold site of O, with 3 Zr at 2.17 to 2.30 Å and 6 O at 2.50 to 2.80 Å. The site of O that holds F is of kind 2 of 2, which has 3 Zr at 2.05 to 2.16 Å in the perfect crystal."}, "primitive_cell_Å": ["5.1534 0.0000 -0.0098", "0.0000 5.2249 0.0000", "-0.8617 0.0000 5.2606"], "supercell_matrix": [[-1, -2, -1], [1, -2, 1], [-2, 1, 1]], "nearest_image_Å": 12.5}, "run_times": ["r²SCAN relaxation in VASP, with core levels and a triplet's single point, 3 runs (144 atoms): 822 to 954 s each on 16 vCPUs (AMD EPYC).", "r²SCAN relaxation of the perfect cell in VASP, with core levels and Bader charges (144 atoms): 405 s on 16 vCPUs (AMD EPYC).", "r²SCAN single point in VASP, and its Bader charges in critic2, 4 runs (144 atoms): 170 to 315 s each on 16 vCPUs (AMD EPYC).", "r²SCAN single points without a core hole and with each, in VASP, from a semilocal warm-up, 5 runs (144 atoms): 260 to 598 s each on 16 vCPUs (AMD EPYC).", "HSE06 single point without a core hole, in VASP, from a semilocal warm-up, 4 runs (144 atoms): 1,286 to 1,397 s each on 16 vCPUs (AMD EPYC).", "HSE06 single point with a core hole, in VASP, from a semilocal warm-up, 8 runs (144 atoms): 846 to 1,278 s each on 16 vCPUs (AMD EPYC, Intel Xeon).", "PBEsol single points without a core hole and with each, in VASP, from a semilocal warm-up, 5 runs (144 atoms): 235 to 523 s each on 16 vCPUs (AMD EPYC).", "PBEsol single point without a core hole, in VASP, from a semilocal warm-up (144 atoms): 140 s on 16 vCPUs (AMD EPYC)."]}